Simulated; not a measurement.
{"film": "amorphous HfO₂", "gas": "NH₃", "bond": "Hf–O", "reaction": "Hf–O + NH₃ → Hf–NH₂ + H–O", "method": "Plane-wave PAW DFT in VASP 6.6.1, at Γ, in fixed periodic cells with one molecule and no spin. The learned potential PET-MAD, with D3(BJ), proposed paths from each bond's roomiest sides, chose the bonds that DFT repeats, and chose the optimiser's steps. r²SCAN+rVV10 converged every minimum and saddle on its own forces at 400 eV, and relaxed down both sides of each saddle. Vibrations, and the energies that an outcome or a doubt quotes, are also at those settings. The other energies are single points at those structures, at 600 eV and with harder PAW datasets for most non-metals, in r²SCAN+rVV10, r²SCAN, rev-vdW-DF2 and PBE0-D3(BJ), of which the last three may prefer other structures. The top and the products were also tried as a triplet and with opposed spins, in r²SCAN+rVV10.", "cells": "The film is modelled by 6 periodic cells, with no surface, which were chosen from 12 for a low energy and a wide gap. First the learned potential PET-MAD-S 1.6 quenched them from the melt at a median of about 70 K/ps, with springs to keep hot anions from pairing. r²SCAN, in an earlier build of our DFT code, then aged each by keeping whichever of over 100 local disturbances lowered it, and r²SCAN+rVV10 relaxed it to zero stress. This record uses 3 of them, with their atoms relaxed again in VASP.", "atoms_in_a_cell": {"Hf": 36, "O": 72}, "check_against_measurements": "These reactions missed our check against the literature, which is thin, and covers only H₂O and H₂ at Si–O, Ge–O, Si–Si and Si–N. With zero-point energies, r²SCAN+rVV10's lowest energies of reaction were 0.5 to 1.6 eV under four measured enthalpies, in silica, a sodium silicate and amorphous silicon, with one sign right. That mean error of 1.1 eV, or 530% of their size, misses both our first mark of 35% and the looser 0.3 eV that replaced it. Looking afterwards, we found each measured value between our lowest and typical ones, so these quickly made cells' most strained bonds are probably weaker than those that such measurements see. Only two of three measured orders were right, as H₂ came out harder to free from silicon than from its nitride. Two barriers met their mark of 25% on average, which says little: H₂'s release from silicon was 36% too high, and SiO₂'s typical barrier for H₂O matched a value that a model only extrapolates from the growth of cracks.", "known_errors": "In 14 such reactions of small molecules, all four functionals put the top too low against CCSD(T), by 0.16 to 0.23 eV on average (12 to 18%). So their agreement doesn't bound the error, and a rate may be 10³ to 10⁴ times too high at 25 °C, though tunnelling would raise the true one. Their energies of reaction were 0.03 to 0.05 eV off (4 to 8%). At 26 bonds in films, none of them a sulphide or selenide, our second DFT code agreed in r²SCAN+rVV10 to about 0.01 eV (1 to 2%). So did a 2×2×2 mesh, but for In₂O₃ and silicon's Si–Si, where it was 0.05 to 0.08 eV higher (3 to 13%). The search can miss the molecule's lowest pose near a bond, which leaves a barrier too low. The rest is by the learned potential. In a cell twice as wide, tops moved by 0.05 eV on average (3%) and products by 0.08 eV (13%), mostly down. The choice of random bonds leaves a typical value unsure by about 0.2 eV (11% of a top, and 27% of an energy of reaction), and a lowest value depends on these cells' few most strained bonds. The search is less sure in a film with a metal. In three of six such cases, twice the effort found a top or products 0.3 to 0.4 eV lower (about half the lowest values' mean size). It moved medians by up to 0.4 eV (45% of their mean size) for H₂O, and by up to 1.9 eV (160%) for HBr in Al₂O₃, so a large molecule's typical values in a dense film mean little.", "definitions": "The molecule H–Y splits across one of the film's bonds M–X, to give M–Y and X–H. Here M is Hf, X is O, and Y is the molecule's N. At a metal, Y usually ends among several cations, of which M is only one and needn't be the nearest, so a film's different bonds can give much the same products. Energies over the free gas include the strain of making room in a cell of fixed volume, which a surface would spare, and which can outweigh the bonds' own energies in a dense film or for a large molecule. The molecule reacts alone, inside the film. A second molecule, a surface, a charge or a radical can lower the barrier greatly. Other reactions, as where H goes to an atom that isn't bonded to M, weren't searched, and may be easier or end lower. These products too may lie lower once they have moved further apart. The top is the path's highest saddle, and the barrier counts from the lowest minimum found before it, which is usually the intact molecule near the bond or bound to M. Its way through the film to that minimum isn't included, and may be the slower step. The potential also proposed other forms of the molecule and of the products near the path's two ends, and the ways between those and the path weren't followed. The energy of reaction is that of the products' lowest form found. Where the film relaxed lower once the gas was taken away, energies count from that. Rates are for one bond, by harmonic transition-state theory, with no tunnelling or back reaction. Only the molecule, M, X and X's own H vibrate, none more softly than 60 cm⁻¹. A prefactor goes with the barrier as given, and so holds the zero-point term. The rate at 1 bar is the rate once there times the chance that a molecule is there, in equilibrium with an ideal gas, and free energies have each gas at 1 bar. The film needn't last at these temperatures.", "search": "The cells have 716 such bonds. The potential searched 24 at random, and 24 more whose tops or products were their cell's lowest in a quicker look at the rest. At the random ones it found a saddle at 18, products that didn't last at 3, other bonds reacting too or instead at 2 and no path at 1. Those counts aren't DFT's.", "summary_eV": {"the lowest top over the free gas": {"r²SCAN+rVV10": 0.02, "r²SCAN": 0.39, "rev-vdW-DF2": 0.26, "PBE0-D3(BJ)": 0.0, "note": "M and X stay bonded."}, "the barrier at the bond with the lowest top": {"r²SCAN+rVV10": 0.71, "r²SCAN": 0.72, "rev-vdW-DF2": 0.72, "PBE0-D3(BJ)": 0.71, "note": "M and X stay bonded."}, "the lowest energy of reaction": {"r²SCAN+rVV10": -0.46, "r²SCAN": -0.1, "rev-vdW-DF2": -0.18, "PBE0-D3(BJ)": -0.54, "note": "M and X stay bonded."}, "a typical top over the free gas": {"r²SCAN+rVV10": 2.53, "r²SCAN": 2.91, "rev-vdW-DF2": 2.62, "PBE0-D3(BJ)": 2.6, "note": "It's over 3 bonds. M and X stay bonded at 3 of them."}, "a typical barrier": {"note": "None is given at a metal, where it would mostly measure dragging a bound molecule from another cation to a crowded bond."}, "a typical energy of reaction": {"r²SCAN+rVV10": 1.55, "r²SCAN": 1.93, "rev-vdW-DF2": 1.68, "PBE0-D3(BJ)": 1.58, "note": "It's over 3 bonds. M and X stay bonded at 3 of them."}}, "methods_agree_on": {"the sign of the lowest energy of reaction": true, "the sign of a typical energy of reaction": true, "the order of the bonds' tops": false, "the order of their energies of reaction": true}, "bonds": [{"cell": 3, "atoms_M_and_X": [3, 55], "chosen_for": "a low top", "no_result": "r²SCAN+rVV10 gave no result here. The products fell back."}, {"cell": 3, "atoms_M_and_X": [15, 90], "chosen_for": "being typical", "outcome": "The path has one saddle. The barrier counts from another minimum of the molecule's, which lies 0.75 eV under the path's start. That minimum was found close by in another search, which may not be among these runs. The molecule rests on another atom than M, and the barrier includes its move from there, where it may split more easily. M and X stay bonded in the products.", "over_the_free_gas_and_the_bare_film_eV": {"before the top": {"r²SCAN+rVV10": -0.69, "r²SCAN": -0.33, "rev-vdW-DF2": -0.46, "PBE0-D3(BJ)": -0.72}, "top": {"r²SCAN+rVV10": 2.49, "r²SCAN": 2.88, "rev-vdW-DF2": 2.52, "PBE0-D3(BJ)": 2.64}, "products": {"r²SCAN+rVV10": 1.88, "r²SCAN": 2.27, "rev-vdW-DF2": 1.96, "PBE0-D3(BJ)": 1.98}}, "barrier_eV": {"r²SCAN+rVV10": 3.18, "r²SCAN": 3.22, "rev-vdW-DF2": 2.99, "PBE0-D3(BJ)": 3.35}, "r²SCAN+rVV10": {"zero-point_energies_to_add_eV": {"before the top": 0.16, "top": 0.02, "products": 0.1}, "top's_imaginary_wavenumber_with_the_rest_of_the_film_held_per_cm": 324, "bare_film": {"M's_neighbours_Å": "O 2.04, O 2.06, O 2.07, O 2.08, O 2.17, O 2.20", "X's_neighbours_Å": "Hf 2.12, Hf 2.14, Hf 2.18, Hf 2.20", "angles_at_X_from_M_degrees": [99, 102, 105], "distances_Å": {"M–X": 2.2}, "Bader_charges": {"M": 2.64, "X": -1.34}, "gap_at_Γ_eV": {"r²SCAN+rVV10": 4.54, "PBE0-D3(BJ)": 6.44}}, "before the top": {"distances_Å": {"M–X": 2.19, "M–Y": 3.83, "Y–H": 1.02, "X–H": 3.79}, "Bader_charges": {"M": 2.63, "X": -1.35, "Y": -1.35, "H": 0.46}, "Y's_neighbours_Å": "H 1.02, H 1.02, H 1.03, Hf 2.30", "other_bonds_changed": {"made": {"Hf–N(Y)": 1}}, "gap_at_Γ_eV": {"r²SCAN+rVV10": 4.52, "PBE0-D3(BJ)": 6.43}}, "top": {"distances_Å": {"M–X": 2.33, "M–Y": 2.2, "Y–H": 1.65, "X–H": 1.09}, "Bader_charges": {"M": 2.63, "X": -1.35, "Y": -1.43, "H": 0.58}, "other_bonds_changed": {"made": {"Hf–O": 1}}, "gap_at_Γ_eV": {"r²SCAN+rVV10": 3.45, "PBE0-D3(BJ)": 5.17}}, "products": {"distances_Å": {"M–X": 2.26, "M–Y": 2.36, "Y–H": 2.79, "X–H": 1.0}, "Bader_charges": {"M": 2.64, "X": -1.36, "Y": -1.45, "H": 0.65}, "Y's_neighbours_Å": "H 1.02, H 1.03, Hf 2.27, Hf 2.36", "other_bonds_changed": {"made": {"Hf–N(Y)": 1, "Hf–O": 2}, "parted": {"Hf–O": 1}}, "gap_at_Γ_eV": {"r²SCAN+rVV10": 4.2, "PBE0-D3(BJ)": 6.08}}, "atoms_about_M_at_the_top_Å": "Hf(M) 0.00 0.00 0.00; O -1.48 1.08 0.85; O -0.20 -1.85 -1.00; O -1.10 0.32 -1.78; H(H) 1.62 -0.39 1.39; O 1.87 0.54 -0.97; N(Y) 1.03 1.14 1.58; O(X) 1.69 -1.34 0.86; O -0.54 -1.17 1.97; H 1.92 1.61 1.46; H 0.85 1.05 2.57; Hf 1.04 -3.28 -0.34; Hf 3.37 -0.74 -0.41; O 1.83 3.09 0.09; Hf 1.04 -2.22 3.06; O 2.05 -0.47 3.52; O 0.69 -3.75 1.77; O -0.42 0.81 4.12; O 3.97 -0.37 1.49; O 3.17 -2.81 -0.61", "rates": {"25 °C": {"log10_prefactor_per_s": 15.3, "log10_rate_once_there_per_s": -38.4, "log10_rate_at_1_bar_per_s": -38.5, "its_range_over_the_methods": [-44.2, -38.1], "free_energy_of_reaction_eV": 2.44}, "400 °C": {"log10_prefactor_per_s": 14.2, "log10_rate_once_there_per_s": -9.6, "log10_rate_at_1_bar_per_s": -14.2, "its_range_over_the_methods": [-17.1, -14.2], "free_energy_of_reaction_eV": 3.08}, "900 °C": {"log10_prefactor_per_s": 13.9, "log10_rate_once_there_per_s": 0.2, "log10_rate_at_1_bar_per_s": -6.0, "its_range_over_the_methods": [-7.7, -6.0], "free_energy_of_reaction_eV": 3.88}}}}, {"cell": 3, "atoms_M_and_X": [16, 84], "chosen_for": "being typical", "outcome": "The path has one saddle. The barrier counts from another minimum of the molecule's, which lies 0.11 eV under the path's start. The molecule rests on another atom than M, and the barrier includes its move from there, where it may split more easily. The products' lowest form is 0.10 eV under the path's own end. M and X stay bonded in the products.", "over_the_free_gas_and_the_bare_film_eV": {"before the top": {"r²SCAN+rVV10": 0.25, "r²SCAN": 0.63, "rev-vdW-DF2": 0.46, "PBE0-D3(BJ)": 0.27}, "top": {"r²SCAN+rVV10": 2.69, "r²SCAN": 3.07, "rev-vdW-DF2": 2.77, "PBE0-D3(BJ)": 2.77}, "products": {"r²SCAN+rVV10": 1.51, "r²SCAN": 1.91, "rev-vdW-DF2": 1.59, "PBE0-D3(BJ)": 1.64}}, "barrier_eV": {"r²SCAN+rVV10": 2.44, "r²SCAN": 2.44, "rev-vdW-DF2": 2.31, "PBE0-D3(BJ)": 2.5}, "r²SCAN+rVV10": {"zero-point_energies_to_add_eV": {"before the top": 0.1, "top": -0.01, "products": 0.12}, "top's_imaginary_wavenumber_with_the_rest_of_the_film_held_per_cm": 627, "film_relaxed_lower_by_eV": 0.08, "bare_film": {"M's_neighbours_Å": "O 2.03, O 2.04, O 2.07, O 2.10, O 2.10, O 2.23", "X's_neighbours_Å": "Hf 2.04, Hf 2.05, Hf 2.07", "angles_at_X_from_M_degrees": [103, 140], "distances_Å": {"M–X": 2.04}, "Bader_charges": {"M": 2.66, "X": -1.3}, "gap_at_Γ_eV": {"r²SCAN+rVV10": 4.52, "PBE0-D3(BJ)": 6.45}}, "before the top": {"distances_Å": {"M–X": 2.05, "M–Y": 4.02, "Y–H": 1.08, "X–H": 3.24}, "Bader_charges": {"M": 2.65, "X": -1.32, "Y": -1.44, "H": 0.53}, "Y's_neighbours_Å": "H 1.03, H 1.04, H 1.08, Hf 2.40, Hf 2.44", "other_bonds_changed": {"made": {"Hf(M)–O": 1, "Hf–N(Y)": 2}, "parted": {"Hf–O": 1}}, "gap_at_Γ_eV": {"r²SCAN+rVV10": 4.55, "PBE0-D3(BJ)": 6.46}}, "top": {"distances_Å": {"M–X": 2.2, "M–Y": 2.38, "Y–H": 1.28, "X–H": 1.16}, "Bader_charges": {"M": 2.58, "X": -1.33, "Y": -1.55, "H": 0.52}, "other_bonds_changed": {"made": {"Hf–O(X)": 1, "Hf–N(Y)": 1}, "parted": {"Hf–O": 1}}, "gap_at_Γ_eV": {"r²SCAN+rVV10": 4.54, "PBE0-D3(BJ)": 6.46}}, "products": {"distances_Å": {"M–X": 2.18, "M–Y": 2.3, "Y–H": 3.46, "X–H": 1.0}, "Bader_charges": {"M": 2.6, "X": -1.36, "Y": -1.48, "H": 0.63}, "Y's_neighbours_Å": "H 1.02, H 1.02, Hf 2.28, Hf 2.30, Hf 2.76", "other_bonds_changed": {"made": {"Hf–N(Y)": 1, "Hf–O(X)": 1}}, "gap_at_Γ_eV": {"r²SCAN+rVV10": 4.42, "PBE0-D3(BJ)": 6.33}}, "atoms_about_M_at_the_top_Å": "Hf(M) 0.00 0.00 0.00; O -1.46 1.35 0.29; O -0.47 -1.13 -1.60; O 0.93 1.72 -0.60; O -0.21 -1.33 1.54; H(H) 2.01 -0.37 0.33; O(X) 1.90 -0.83 -0.73; N(Y) 1.95 0.49 1.28; H 1.51 1.41 1.54; H 2.35 0.13 2.14; Hf 2.94 1.39 -0.69; O 0.83 2.63 2.05; Hf 1.20 -2.82 -1.60; O 2.07 -3.05 0.22; O 2.34 -1.66 2.70; Hf 3.52 -2.00 1.10; O 4.40 -0.16 0.35; O 3.84 0.38 -2.16; O 4.12 2.36 0.63; O 4.03 -2.28 -2.23", "rates": {"25 °C": {"log10_prefactor_per_s": 14.5, "log10_rate_once_there_per_s": -26.7, "log10_rate_at_1_bar_per_s": -40.7, "its_range_over_the_methods": [-47.2, -40.7], "free_energy_of_reaction_eV": 2.1}, "400 °C": {"log10_prefactor_per_s": 13.6, "log10_rate_once_there_per_s": -4.7, "log10_rate_at_1_bar_per_s": -15.8, "its_range_over_the_methods": [-18.7, -15.8], "free_energy_of_reaction_eV": 2.77}, "900 °C": {"log10_prefactor_per_s": 13.3, "log10_rate_once_there_per_s": 2.9, "log10_rate_at_1_bar_per_s": -7.2, "its_range_over_the_methods": [-8.8, -7.2], "free_energy_of_reaction_eV": 3.62}}}}, {"cell": 3, "atoms_M_and_X": [23, 67], "chosen_for": "being typical", "outcome": "The path has one saddle. The molecule rests on another atom than M, and the barrier includes its move from there, where it may split more easily. The products' lowest form is 0.57 eV under the path's own end. M and X stay bonded in the products.", "over_the_free_gas_and_the_bare_film_eV": {"before the top": {"r²SCAN+rVV10": 0.64, "r²SCAN": 0.99, "rev-vdW-DF2": 0.86, "PBE0-D3(BJ)": 0.54}, "top": {"r²SCAN+rVV10": 2.42, "r²SCAN": 2.79, "rev-vdW-DF2": 2.58, "PBE0-D3(BJ)": 2.38}, "products": {"r²SCAN+rVV10": 1.24, "r²SCAN": 1.6, "rev-vdW-DF2": 1.49, "PBE0-D3(BJ)": 1.14}}, "barrier_eV": {"r²SCAN+rVV10": 1.78, "r²SCAN": 1.8, "rev-vdW-DF2": 1.71, "PBE0-D3(BJ)": 1.84}, "r²SCAN+rVV10": {"zero-point_energies_to_add_eV": {"before the top": 0.16, "top": 0.03, "products": 0.13}, "top's_imaginary_wavenumber_with_the_rest_of_the_film_held_per_cm": 1123, "bare_film": {"M's_neighbours_Å": "O 2.00, O 2.08, O 2.08, O 2.10, O 2.16, O 2.25", "X's_neighbours_Å": "Hf 1.99, Hf 2.05, Hf 2.25", "angles_at_X_from_M_degrees": [106, 140], "distances_Å": {"M–X": 2.25}, "Bader_charges": {"M": 2.63, "X": -1.28}, "gap_at_Γ_eV": {"r²SCAN+rVV10": 4.54, "PBE0-D3(BJ)": 6.44}}, "before the top": {"distances_Å": {"M–X": 2.21, "M–Y": 3.02, "Y–H": 1.04, "X–H": 3.38}, "Bader_charges": {"M": 2.63, "X": -1.28, "Y": -1.43, "H": 0.5}, "Y's_neighbours_Å": "H 1.03, H 1.03, H 1.04, Hf 2.20", "other_bonds_changed": {"made": {"Hf–N(Y)": 1}}, "gap_at_Γ_eV": {"r²SCAN+rVV10": 4.39, "PBE0-D3(BJ)": 6.28}}, "top": {"distances_Å": {"M–X": 2.28, "M–Y": 2.44, "Y–H": 1.35, "X–H": 1.22}, "Bader_charges": {"M": 2.61, "X": -1.28, "Y": -1.51, "H": 0.54}, "other_bonds_changed": {"made": {"Hf–N(Y)": 2}}, "gap_at_Γ_eV": {"r²SCAN+rVV10": 4.22, "PBE0-D3(BJ)": 6.08}}, "products": {"distances_Å": {"M–X": 2.41, "M–Y": 2.29, "Y–H": 4.05, "X–H": 0.98}, "Bader_charges": {"M": 2.61, "X": -1.32, "Y": -1.47, "H": 0.64}, "Y's_neighbours_Å": "H 1.01, H 1.03, Hf 2.19, Hf 2.29, Hf 2.40", "other_bonds_changed": {"made": {"Hf–N(Y)": 2}}, "gap_at_Γ_eV": {"r²SCAN+rVV10": 4.02, "PBE0-D3(BJ)": 5.89}}, "atoms_about_M_at_the_top_Å": "Hf(M) 0.00 0.00 0.00; O -0.92 1.44 1.11; O 0.78 -0.03 -1.93; O 0.55 -1.57 1.28; O 2.09 0.23 0.21; O -1.04 -1.63 -0.95; H(H) -2.15 -0.12 -0.02; H -1.10 -1.14 1.49; O(X) -1.97 0.66 -0.93; N(Y) -2.00 -0.72 1.18; H -2.09 0.15 1.70; Hf -2.90 2.22 0.18; O -1.38 3.45 -0.33; Hf -2.53 -2.75 -0.04; Hf -3.09 0.42 -2.64; O -1.87 -3.10 1.94; O -3.84 -1.33 -1.22; O -3.80 1.07 1.63; Hf -2.99 -1.72 2.99; O -4.53 1.03 -0.74; O -2.56 0.23 3.95; O -4.14 -2.23 1.15; O -3.57 2.46 -2.53", "rates": {"25 °C": {"log10_prefactor_per_s": 14.9, "log10_rate_once_there_per_s": -15.1, "log10_rate_at_1_bar_per_s": -36.6, "its_range_over_the_methods": [-42.8, -36.0], "free_energy_of_reaction_eV": 1.85}, "400 °C": {"log10_prefactor_per_s": 13.9, "log10_rate_once_there_per_s": 0.6, "log10_rate_at_1_bar_per_s": -14.0, "its_range_over_the_methods": [-16.8, -13.7], "free_energy_of_reaction_eV": 2.5}, "900 °C": {"log10_prefactor_per_s": 13.5, "log10_rate_once_there_per_s": 5.9, "log10_rate_at_1_bar_per_s": -6.2, "its_range_over_the_methods": [-7.7, -6.0], "free_energy_of_reaction_eV": 3.33}}}}, {"cell": 3, "atoms_M_and_X": [27, 58], "chosen_for": "being typical", "no_result": "r²SCAN+rVV10 gave no result here. The products fell back."}, {"cell": 3, "atoms_M_and_X": [30, 103], "chosen_for": "a low top", "outcome": "The path has one saddle. In the settled film from which these energies count, M and X have parted with no gas.", "over_the_free_gas_and_the_bare_film_eV": {"before the top": {"r²SCAN+rVV10": 0.25, "r²SCAN": 0.63, "rev-vdW-DF2": 0.46, "PBE0-D3(BJ)": 0.27}, "top": {"r²SCAN+rVV10": 0.6, "r²SCAN": 0.98, "rev-vdW-DF2": 0.77, "PBE0-D3(BJ)": 0.64}, "products": {"r²SCAN+rVV10": 0.27, "r²SCAN": 0.66, "rev-vdW-DF2": 0.48, "PBE0-D3(BJ)": 0.29}}, "barrier_eV": {"r²SCAN+rVV10": 0.34, "r²SCAN": 0.35, "rev-vdW-DF2": 0.3, "PBE0-D3(BJ)": 0.37}, "r²SCAN+rVV10": {"zero-point_energies_to_add_eV": {"before the top": 0.1, "top": 0.0, "products": 0.12}, "top's_imaginary_wavenumber_with_the_rest_of_the_film_held_per_cm": 918, "film_relaxed_lower_by_eV": 0.08, "bare_film": {"M's_neighbours_Å": "O 2.04, O 2.05, O 2.08, O 2.10, O 2.10, O 2.20", "X's_neighbours_Å": "Hf 2.03, Hf 2.05, Hf 2.23", "angles_at_X_from_M_degrees": [85, 95, 126], "distances_Å": {"M–X": 3.55}, "Bader_charges": {"M": 2.64, "X": -1.32}, "gap_at_Γ_eV": {"r²SCAN+rVV10": 4.53, "PBE0-D3(BJ)": 6.45}}, "before the top": {"distances_Å": {"M–X": 3.49, "M–Y": 2.43, "Y–H": 1.08, "X–H": 2.54}, "Bader_charges": {"M": 2.63, "X": -1.34, "Y": -1.44, "H": 0.53}, "Y's_neighbours_Å": "H 1.03, H 1.03, H 1.08, Hf 2.41, Hf 2.43", "other_bonds_changed": {"made": {"Hf–O(X)": 1, "Hf–N(Y)": 1}}, "gap_at_Γ_eV": {"r²SCAN+rVV10": 4.55, "PBE0-D3(BJ)": 6.45}}, "top": {"distances_Å": {"M–X": 3.32, "M–Y": 2.27, "Y–H": 1.29, "X–H": 1.27}, "Bader_charges": {"M": 2.63, "X": -1.34, "Y": -1.45, "H": 0.53}, "other_bonds_changed": {"made": {"Hf–O(X)": 1, "Hf–N(Y)": 1}}, "gap_at_Γ_eV": {"r²SCAN+rVV10": 4.54, "PBE0-D3(BJ)": 6.44}}, "products": {"distances_Å": {"M–X": 3.38, "M–Y": 2.26, "Y–H": 1.9, "X–H": 0.99}, "Bader_charges": {"M": 2.62, "X": -1.36, "Y": -1.46, "H": 0.62}, "Y's_neighbours_Å": "H 1.02, H 1.02, Hf 2.26, Hf 2.29", "other_bonds_changed": {"made": {"Hf–O(X)": 1, "Hf–N(Y)": 1}}, "gap_at_Γ_eV": {"r²SCAN+rVV10": 4.5, "PBE0-D3(BJ)": 6.38}}, "atoms_about_M_at_the_top_Å": "Hf(M) 0.00 0.00 0.00; O 0.85 1.55 1.02; O 1.88 -0.67 0.44; O 0.37 1.38 -1.46; O -1.82 0.88 0.70; O -0.25 -0.58 2.16; N(Y) -0.30 -2.24 -0.20; O 0.92 -0.98 -2.02; H(H) -1.50 -1.92 -0.55; H -0.49 -2.80 0.62; H -0.34 -2.90 -0.98; O(X) -2.68 -1.71 -0.96; Hf 2.18 -2.41 -0.75; O -2.22 -2.65 1.55; Hf -3.82 -1.38 0.78; O -4.19 0.45 -0.39; Hf -3.46 -0.32 -2.45; O -1.98 -1.70 -3.49; O -0.90 -3.71 -2.50; O -0.79 -5.01 -0.13; Hf -2.90 -3.41 -2.72; O -4.36 -3.38 0.74; O -4.50 -2.19 -2.87", "rates": {"25 °C": {"log10_prefactor_per_s": 14.4, "log10_rate_once_there_per_s": 8.7, "log10_rate_at_1_bar_per_s": -5.2, "its_range_over_the_methods": [-11.6, -5.2], "free_energy_of_reaction_eV": 0.87}, "400 °C": {"log10_prefactor_per_s": 13.7, "log10_rate_once_there_per_s": 11.1, "log10_rate_at_1_bar_per_s": 0.1, "its_range_over_the_methods": [-2.8, 0.1], "free_energy_of_reaction_eV": 1.52}, "900 °C": {"log10_prefactor_per_s": 13.5, "log10_rate_once_there_per_s": 12.1, "log10_rate_at_1_bar_per_s": 2.1, "its_range_over_the_methods": [0.5, 2.1], "free_energy_of_reaction_eV": 2.36}}}}, {"cell": 3, "atoms_M_and_X": [31, 42], "chosen_for": "a low top and low products", "outcome": "The path has one saddle. The molecule rests on another atom than M, and the barrier includes its move from there, where it may split more easily. M and X stay bonded in the products.", "over_the_free_gas_and_the_bare_film_eV": {"before the top": {"r²SCAN+rVV10": -0.69, "r²SCAN": -0.33, "rev-vdW-DF2": -0.46, "PBE0-D3(BJ)": -0.72}, "top": {"r²SCAN+rVV10": 0.02, "r²SCAN": 0.39, "rev-vdW-DF2": 0.26, "PBE0-D3(BJ)": 0.0}, "products": {"r²SCAN+rVV10": -0.46, "r²SCAN": -0.1, "rev-vdW-DF2": -0.18, "PBE0-D3(BJ)": -0.54}}, "barrier_eV": {"r²SCAN+rVV10": 0.71, "r²SCAN": 0.72, "rev-vdW-DF2": 0.72, "PBE0-D3(BJ)": 0.71}, "r²SCAN+rVV10": {"zero-point_energies_to_add_eV": {"before the top": 0.16, "top": 0.03, "products": 0.13}, "top's_imaginary_wavenumber_with_the_rest_of_the_film_held_per_cm": 220, "bare_film": {"M's_neighbours_Å": "O 1.92, O 2.05, O 2.10, O 2.12, O 2.12, O 2.39, O 2.75", "X's_neighbours_Å": "Hf 1.92, Hf 2.01", "angles_at_X_from_M_degrees": [113], "distances_Å": {"M–X": 1.92}, "Bader_charges": {"M": 2.59, "X": -1.23}, "gap_at_Γ_eV": {"r²SCAN+rVV10": 4.54, "PBE0-D3(BJ)": 6.44}}, "before the top": {"distances_Å": {"M–X": 1.94, "M–Y": 2.98, "Y–H": 1.02, "X–H": 1.89}, "Bader_charges": {"M": 2.6, "X": -1.24, "Y": -1.35, "H": 0.46}, "Y's_neighbours_Å": "H 1.02, H 1.02, H 1.03, Hf 2.30", "other_bonds_changed": {"made": {"Hf–N(Y)": 1}}, "gap_at_Γ_eV": {"r²SCAN+rVV10": 4.52, "PBE0-D3(BJ)": 6.43}}, "top": {"distances_Å": {"M–X": 2.04, "M–Y": 2.7, "Y–H": 1.47, "X–H": 1.04}, "Bader_charges": {"M": 2.63, "X": -1.31, "Y": -1.45, "H": 0.62}, "other_bonds_changed": {"made": {"Hf–N(Y)": 1}}, "gap_at_Γ_eV": {"r²SCAN+rVV10": 4.16, "PBE0-D3(BJ)": 5.96}}, "products": {"distances_Å": {"M–X": 2.09, "M–Y": 2.23, "Y–H": 2.48, "X–H": 0.97}, "Bader_charges": {"M": 2.63, "X": -1.28, "Y": -1.43, "H": 0.62}, "Y's_neighbours_Å": "H 1.02, H 1.02, Hf 2.23, Hf 2.23", "other_bonds_changed": {"made": {"Hf–N(Y)": 1}, "parted": {"Hf(M)–O": 1}}, "gap_at_Γ_eV": {"r²SCAN+rVV10": 4.45, "PBE0-D3(BJ)": 6.3}}, "atoms_about_M_at_the_top_Å": "Hf(M) 0.00 0.00 0.00; O -0.08 1.39 -1.48; O(X) -0.15 -1.79 -0.97; O -0.31 0.45 1.98; O -1.99 0.14 -0.55; O 1.63 -0.92 0.96; H(H) -0.68 -2.12 -0.14; O 2.10 1.45 0.04; N(Y) -1.56 -1.95 1.03; O 1.88 -0.55 -1.93; H -1.49 -1.61 1.99; H -1.47 -2.96 1.20; Hf 0.68 -2.25 -2.75; Hf -3.38 -1.40 -0.11; O -0.79 -0.80 -3.50; O -3.42 0.26 1.64; O -2.27 -1.27 3.69; O -3.15 -3.43 -0.46; O -0.37 -4.07 -2.30; O -2.71 -3.87 2.80", "rates": {"25 °C": {"log10_prefactor_per_s": 15.0, "log10_rate_once_there_per_s": 2.9, "log10_rate_at_1_bar_per_s": 2.9, "its_range_over_the_methods": [-2.3, 2.9], "free_energy_of_reaction_eV": 0.13}, "400 °C": {"log10_prefactor_per_s": 13.9, "log10_rate_once_there_per_s": 8.6, "log10_rate_at_1_bar_per_s": 4.1, "its_range_over_the_methods": [1.4, 4.3], "free_energy_of_reaction_eV": 0.78}, "900 °C": {"log10_prefactor_per_s": 13.6, "log10_rate_once_there_per_s": 10.6, "log10_rate_at_1_bar_per_s": 4.4, "its_range_over_the_methods": [2.8, 4.5], "free_energy_of_reaction_eV": 1.59}}}}], "run_times": ["r²SCAN+rVV10 relaxation of the film alone, in VASP, 3 runs (108 atoms): 237 to 592 s each on 16 vCPUs (AMD EPYC, Intel Xeon).", "a search for the reaction's paths with the learned potential PET-MAD and D3(BJ), 3 runs (112 atoms): 6,844 to 7,107 s each on 8 vCPUs (AMD EPYC).", "r²SCAN+rVV10 search for the saddle and its two sides, in VASP, with the learned potential PET-MAD choosing the steps, 7 runs (112 atoms): 1,266 to 8,539 s each on 16 vCPUs (AMD EPYC, Intel Xeon).", "r²SCAN+rVV10 relaxation of the products, in VASP, with the learned potential PET-MAD choosing the steps, 7 runs (112 atoms): 193 to 435 s each on 16 vCPUs (AMD EPYC, Intel Xeon).", "single points in r²SCAN+rVV10, then rev-vdW-DF2, then r²SCAN, then PBE0-D3(BJ), in VASP, 18 runs (4 to 112 atoms): 165 to 4,374 s each on 16 vCPUs (AMD EPYC, Intel Xeon).", "r²SCAN+rVV10 vibrations of the reacting atoms, by finite differences, in VASP, 20 runs (108 to 112 atoms): 781 to 4,492 s each on 16 vCPUs (AMD EPYC, Intel Xeon).", "r²SCAN+rVV10 single points with no spin, opposed spins and as a triplet, in VASP, 10 runs (112 atoms): 1,454 to 4,790 s each on 16 vCPUs (AMD EPYC, Intel Xeon).", "r²SCAN+rVV10 relaxation of the film once the gas is taken out, in VASP, with the learned potential PET-MAD choosing the steps, 5 runs (108 atoms): 472 to 889 s each on 16 vCPUs (AMD EPYC, Intel Xeon).", "r²SCAN+rVV10 relaxation and vibrations of the free gas, in VASP (4 atoms): 650 s on 16 vCPUs (Intel Xeon)."]}